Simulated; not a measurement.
{"formula": "Fe3IrPt4", "space_group": "Pmma", "property": "magnetocrystalline anisotropy and orbital moments", "method": {"name": "r²SCAN with spin–orbit coupling, in the projected form, by second variation, summed by tetrahedra, without the spins' canting", "program": "dft", "known_error": "On 20 ferromagnetic metals in our tests, given their measured structures and orders, it had the measured easy direction for 16 and the anisotropy constant within a factor of two for 10, but another order can reverse its sign. r²SCAN has no unique form for spins that can tilt. On 60 random magnets with small cells, in the DFT code but with smearing, older PAW data and coarser k-meshes, the spin–orbit part in its multicollinear form, which we trust less, differed from the projected form's by a median of 21%, and had the other sign for 6."}, "notes": ["The anisotropy field is 2K/M, the magnetic hardness is √(K/μ₀M²), and the bound on the energy product is for a coercivity as large as that field.", "The anisotropy is for 0 K, and includes the dipolar energy. We haven't tested the orbital moments against measurements.", "An element's sites are numbered as they come in the structure.", "The remaining notes are on the crystal's structure and ground state.", "r²SCAN puts the magnetic metals Cr, Fe and Co too low in energy beside many of their compounds, so one that has been made can seem unstable, most of all where that element is among its competing phases.", "r²SCAN can give a metal moments that are too large, or that the real one lacks, and can choose the wrong order."], "caution": "Some of these results are doubtful; see the notes after them.", "structure": {"cell": {"a": 8.869, "b": 5.41, "c": 4.718}, "sites": [["Fe", "2a", 0, 0, 0], ["Fe", "2e", 0.25, 0, 0.3293], ["Fe", "2f", 0.25, 0.5, 0.3224], ["Ir", "2b", 0, 0.5, 0], ["Pt", "4h", 0, 0.2487, 0.5], ["Pt", "4k", 0.25, 0.2517, 0.8373]], "relaxed_in": "r²SCAN", "starting_structure": "a calculated one from the Alexandria database"}, "values": {"anisotropy_constant_MJ_per_m3": 1.62, "anisotropy_energy_meV_per_magnetic_atom": 0.38, "easy_axis": "c", "hard_axis": "a", "direction_is_clear_of_the_k_point_error": true, "anisotropy_field_T": 3.6, "magnetic_hardness_parameter": 1.24, "bound_on_the_energy_product_kJ_per_m3": 261, "spin_magnetisation_T": 1.15, "orbital_moments_μB": {"spins along c": {"Fe1": 0.075, "Fe2": 0.057, "Fe3": 0.077, "Ir": 0.037, "Pt1": 0.07, "Pt2": 0.043}, "spins along b": {"Fe1": 0.067, "Fe2": 0.075, "Fe3": 0.084, "Ir": 0.031, "Pt1": 0.06, "Pt2": 0.063}}}, "ground_state": {"method": "r²SCAN", "program": "dft", "energy_above_hull_meV_per_atom": 45, "magnetic_order": "ferromagnetic"}, "notes_on_the_results": {"notes": ["Spin–orbit coupling is added to the collinear state by second variation. In r²SCAN the spin moments within atomic spheres are Fe1 3.25, Fe2 3.34, Fe3 3.35, Ir 0.40, Pt1 0.30, Pt2 0.33 μB. The magnetic atoms are taken to be those of Fe1, Fe2 and Fe3.", "The easiest direction is c. Spins along b cost 0.382 meV per magnetic atom more, and along a, the hardest, 0.864. The barrier between the first two is K = 1.62 MJ/m³, to within about 0.18 from the k-points and how they are summed.", "In meV per magnetic atom, the energy along b less that along c is made of +0.323 from spin–orbit coupling in second variation with smearing, +0.083 from removing the smearing and −0.025 from the dipolar fields between the atoms (without a sample's shape). Half the change in each element's spin–orbit energy is Fe −0.137, Ir −1.207, Pt +1.069. That splits what two elements cause together equally between them, and would add up to the first part if second order were exact. Here the shares add up to −0.276, which is far from it, so they are at best a rough guide to which element causes the anisotropy.", "Orbital moments are means over a site's atoms, projected on orthogonalised (Löwdin) atomic orbitals, in second variation, and positive where parallel to the atom's spin.", "The elements' parts nearly cancel, so second variation may be far off a self-consistent result.", "The dipolar part is summed over the spin density of the run without spin–orbit coupling. It leaves out each atom's field on itself, taking an atom to be all the points that lie nearest to it.", "In its projected form, r²SCAN sees the spin density only along the direction that is being tested, so a tilt of the spins away from that direction has no exchange field. Symmetry lets the spins cant when they lie along some of these directions. The projected form leaves out the energy of that canting, which can exceed the whole anisotropy, and reverse its sign.", "By the DFT code's own check, second variation's spin–orbit part may be off even in sign, through terms of higher order in the coupling or too coarse a k-mesh.", "The finest k-mesh has 5,184 points. The directions' energies are summed on it by tetrahedra, which have no smearing but converge more slowly with the k-mesh. The density, the spin and orbital moments and the elements' shares have a Gaussian smearing of 0.1 eV. The PAW data and the cutoff, of 627 eV, are the defaults of the DFT code."]}, "run_times": {"this_property": ["r²SCAN single point (16 atoms, 192 k-points, spin-polarised): 33 s on 8 vCPUs (Intel Xeon).", "NumPy and SciPy, dipolar sum over the spin density: 6 s on 8 vCPUs (Intel Xeon).", "r²SCAN single point with force-theorem magnetic anisotropy, continued from the converged state, 2 runs (16 atoms, 192 k-points, spin-polarised): 7.8 min (1,536-point k-mesh for the non-self-consistent bands) and 16 min (5,184-point k-mesh for the non-self-consistent bands) on 8 vCPUs (Intel Xeon).", "Together these used 3.3 vCPU-hours."]}}